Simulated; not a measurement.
{"material": "amorphous SiO₂/largely crystalline HfO₂ with an oxide layer of Tm, at 3.6×10¹⁴ cations/cm²", "family": "thinner and thicker dipole layers between amorphous silica and largely crystalline hafnia", "design": {"dopant": "Tm", "codopant": null, "share": 50, "cations": 4}, "added_cations_1e14_per_cm2": {"Tm": 3.63}, "method": "Learned potentials made this structure. NEP89 quenched the two films, and PET-MAD relaxed them, and then, with every mass set to 25 u, melted the middle of the stack at 5000 K, held it at 3200 K for 4.5 ps, cooled it to 1400 K in 9 ps and then to 100 K, and relaxed it. r²SCAN in our DFT code at 500 eV (PAW, Γ point, dipole correction) then relaxed it for up to 12 steps, towards 0.12 eV/Å. Atoms tagged 0 stayed where the potentials put them, and those tagged 2 moved as one body. The undoped stacks' and crystalline oxides' values were calculated beforehand in our DFT code, with the same PAW files. A threshold shift is the vacuum step of a blank, which is the same stack with a layer of HfO₂, less this stack's. The learned potential is poor for open 4f shells, so it melted Lu in place of Tm, and only the DFT relaxation tells the two apart. There Tm is trivalent, with its 4f electrons held in the core, so their levels are left out of the gap. The blank's layer has as many cations as this one. What HSE06 adds to the blank is taken from a blank with eight. No cell was tested for whether bonds still join the silica to the hafnia.", "check_against_measurements": "At this dose the method failed its check. With La, Al and Y, mean shifts from the blank were 0.165 V off, where predicting no shift gives 0.166, though the three came out in the measured order. From the stack with no layer, which wasn't the check's zero, they were 0.05 V off. The measured values were interpolated or scaled from other doses, and the other elements and quantities are unchecked at this one. No measured shift was compared for Tm.", "limits": "There is no silicon channel, gate metal or fixed charge, and the layer was put at the interface by hand. The potentials have no explicit long-range electrostatics. PET-MAD's energies favour large dipoles more than r²SCAN's do, so it probably exaggerates differences between layers. The slab's free faces can set its gap. The melt's height is fixed by an assumed volume for each oxide, which the added thickness mostly repeats.", "note": "This is one small glass. Its step scatters from glass to glass by 0.6 to 1.2 V, depending on the layer, so only the mean of many is a prediction. A state's shares are as our DFT code divides it among the atoms, and another division would give other shares.", "caution": "Some of these results are doubtful; see the notes after them.", "zero_of_the_shifts": "The blank only adds HfO₂ to HfO₂, which should shift nothing, yet its vacuum step lies 0.21 ± 0.05 V from that of the stack with no layer, for an unknown cause. So the zero of these shifts is unsure by about that much, and those from the blank were mostly more negative than the measured ones. This layer's mean shift is negative from the blank and positive from the stack with no layer, so the calculation doesn't show which way it moves a threshold.", "threshold_shift_of_all_cells_V": {"mean": -0.012, "standard_error": 0.068, "cells": 128, "mean_from_the_stack_with_no_layer": 0.201}, "r2SCAN": {"vacuum_step_hafnia_less_silica_eV": -1.541, "slab_gap_eV": 3.988, "highest_filled_state_shares": {"O": 0.94, "Si": 0.01, "Hf": 0.04, "Tm": 0.01}, "lowest_empty_state_shares": {"O": 0.41, "Si": 0.0, "Hf": 0.57, "Tm": 0.02}, "threshold_shift_V": -0.311, "largest_force_left_eV_per_angstrom": 0.102, "dopants": {"Tm": {"effective_coordination_number": 4.96, "oxygen_bond_angstrom": 2.193, "share_of_its_oxygens_on_Si": 0.59, "share_of_its_oxygens_on_Hf": 0.47}}, "Si_O_Si_bridges": 43, "oxygens_on_one_Si": 10, "O_O_bonds": 0}, "structure_from_the_learned_potentials": {"cell_angstrom": [10.5, 10.5, 28.0], "elements": "O O O O Si O Si O O O O O Si O O Si Si Si O Si Si O O O Si O Si O O Si O O O Si O O O O O Si Si O O Si O O O O O Si Si O O O O O O Si Si O Si O O O Si Si O O Si O O Si O O Hf Hf O O O O O O O O O Hf Hf O Hf O Hf Hf Hf Hf O O Hf O Hf O O O O O O O O Hf Hf O Hf Hf Hf O O O Hf O O O O O O Hf O Hf O O O O O O Hf Hf O O O Hf O O O O Hf Hf O O O Tm O Tm O Tm O Tm", "tags": "1011000011011110101110010000111011011111000100010111010000001110010100101121121211222112121112222122121112122222112222212112111112122121111222121111111111", "positions_angstrom": [[2.977, 8.087, 10.13], [8.443, 6.073, 7.873], [4.841, 3.685, 14.51], [4.92, 6.464, 10.646], [9.724, 2.888, 8.354], [2.887, 0.908, 8.059], [4.263, 3.494, 7.026], [10.034, 6.24, 5.863], [0.684, 9.242, 10.186], [1.553, 7.94, 12.298], [4.219, 4.968, 6.36], [9.295, 6.725, 10.281], [3.542, 1.821, 9.297], [5.103, 5.942, 13.292], [1.239, 3.957, 11.989], [7.697, 0.242, 5.884], [1.986, 8.914, 11.065], [8.454, 5.959, 6.24], [7.406, 1.587, 10.845], [2.571, 4.07, 11.099], [4.036, 4.738, 13.52], [3.634, 6.554, 8.221], [2.22, 6.694, 6.057], [9.857, 0.804, 12.128], [1.938, 1.7, 6.972], [7.77, 4.581, 5.649], [6.352, 8.117, 6.144], [4.83, 7.526, 5.999], [7.762, 4.748, 10.346], [6.146, 0.574, 10.765], [9.217, 3.164, 11.815], [3.028, 2.708, 6.27], [8.912, 8.868, 9.016], [8.866, 5.48, 9.33], [8.655, 2.882, 7.167], [9.544, 1.827, 9.576], [2.582, 5.037, 14.136], [3.89, 4.068, 12.02], [2.446, 10.337, 11.648], [8.988, 1.718, 11.104], [7.491, 9.409, 8.527], [9.236, 10.458, 5.44], [0.541, 7.594, 7.958], [0.303, 8.192, 13.279], [6.641, 9.567, 5.411], [3.904, 3.24, 8.619], [10.012, 4.357, 8.989], [6.65, 9.815, 9.852], [6.643, 8.289, 7.726], [3.55, 6.61, 9.811], [8.14, 4.34, 11.913], [4.653, 8.322, 12.56], [7.672, 0.173, 7.518], [7.056, 7.189, 11.906], [0.144, 10.117, 7.725], [0.609, 8.67, 5.557], [5.844, 3.1, 6.856], [0.024, 8.908, 8.806], [0.727, 7.261, 6.357], [7.322, 1.73, 5.332], [8.645, 7.007, 11.765], [2.514, 2.483, 10.444], [2.54, 5.378, 10.168], [1.306, 0.767, 5.8], [0.179, 10.134, 6.095], [5.424, 7.021, 12.113], [0.671, 2.4, 7.773], [9.056, 5.596, 12.543], [3.73, 6.478, 6.624], [7.495, 7.1, 5.598], [4.826, 1.138, 9.949], [7.357, 3.101, 6.238], [5.052, 5.022, 18.978], [3.786, 10.384, 15.21], [7.431, 7.03, 22.24], [2.488, 3.317, 18.759], [8.644, 9.666, 15.828], [8.579, 1.781, 22.668], [8.0, 1.813, 15.043], [8.905, 3.532, 20.855], [4.586, 2.025, 19.035], [7.486, 6.897, 17.823], [3.329, 5.277, 22.666], [0.931, 3.528, 20.662], [0.892, 8.78, 22.621], [1.242, 10.434, 18.387], [7.015, 3.631, 14.992], [8.58, 8.779, 22.668], [6.222, 3.35, 18.271], [6.18, 3.533, 20.656], [3.685, 8.97, 16.597], [3.846, 2.091, 15.382], [10.403, 8.587, 16.042], [7.431, 3.53, 22.242], [3.335, 8.784, 22.664], [6.138, 8.782, 22.609], [4.771, 8.783, 21.135], [4.586, 7.248, 16.684], [10.022, 8.781, 21.146], [3.334, 1.781, 22.664], [7.046, 3.99, 13.006], [3.65, 3.53, 20.847], [8.097, 3.664, 18.373], [2.903, 2.896, 16.882], [0.11, 8.794, 18.97], [3.655, 7.031, 20.855], [9.42, 8.239, 12.43], [4.77, 1.782, 21.135], [7.434, 0.029, 22.241], [0.89, 1.782, 22.623], [10.022, 1.782, 21.147], [2.184, 3.529, 22.245], [5.294, 0.116, 18.673], [10.09, 6.811, 16.939], [8.903, 7.034, 20.85], [6.134, 5.281, 22.612], [2.184, 7.03, 22.246], [6.181, 7.029, 20.653], [0.933, 7.033, 20.661], [2.135, 5.23, 18.515], [3.654, 0.033, 20.848], [3.093, 1.71, 13.586], [5.768, 0.356, 12.282], [2.189, 0.03, 22.247], [3.255, 10.382, 18.018], [5.642, 6.829, 18.281], [7.055, 1.108, 18.252], [0.393, 0.098, 16.611], [1.11, 1.87, 18.783], [0.886, 5.285, 22.613], [4.936, 8.648, 19.055], [8.576, 5.283, 22.665], [4.768, 5.28, 21.137], [0.861, 6.773, 18.53], [6.138, 1.783, 22.608], [5.762, 2.107, 16.246], [9.958, 5.454, 19.022], [8.594, 5.326, 17.349], [6.483, 4.658, 16.709], [8.907, 0.03, 20.855], [0.933, 0.03, 20.666], [6.182, 0.03, 20.655], [7.229, 0.485, 16.386], [10.018, 5.284, 21.141], [8.803, 4.563, 15.442], [0.467, 9.54, 14.177], [0.494, 2.583, 14.2], [9.902, 0.91, 14.63], [0.208, 7.1, 14.461], [1.39, 1.776, 12.35], [5.694, 9.82, 16.862], [4.037, 10.209, 13.074], [1.787, 8.312, 17.0], [0.499, 4.713, 13.928]]}, "structure_after_r2SCAN": {"cell_angstrom": [10.5, 10.5, 28.0], "elements": "O O O O Si O Si O O O O O Si O O Si Si Si O Si Si O O O Si O Si O O Si O O O Si O O O O O Si Si O O Si O O O O O Si Si O O O O O O Si Si O Si O O O Si Si O O Si O O Si O O Hf Hf O O O O O O O O O Hf Hf O Hf O Hf Hf Hf Hf O O Hf O Hf O O O O O O O O Hf Hf O Hf Hf Hf O O O Hf O O O O O O Hf O Hf O O O O O O Hf Hf O O O Hf O O O O Hf Hf O O O Tm O Tm O Tm O Tm", "tags": "1011000011011110101110010000111011011111000100010111010000001110010100101121121211222112121112222122121112122222112222212112111112122121111222121111111111", "positions_angstrom": [[2.932, 7.994, 10.13], [8.443, 6.073, 7.873], [4.772, 3.47, 14.512], [4.837, 6.32, 10.672], [9.724, 2.888, 8.354], [2.887, 0.908, 8.059], [4.263, 3.494, 7.026], [10.034, 6.24, 5.863], [0.646, 9.202, 10.202], [1.432, 7.747, 12.227], [4.219, 4.968, 6.36], [9.169, 6.675, 10.305], [3.539, 1.814, 9.29], [5.005, 5.774, 13.343], [1.166, 3.847, 11.98], [7.697, 0.242, 5.884], [1.922, 8.779, 11.068], [8.454, 5.959, 6.24], [7.376, 1.574, 10.789], [2.495, 3.994, 11.097], [3.952, 4.55, 13.565], [3.634, 6.554, 8.221], [2.22, 6.694, 6.057], [9.812, 0.679, 12.066], [1.938, 1.7, 6.972], [7.77, 4.581, 5.649], [6.352, 8.117, 6.144], [4.83, 7.526, 5.999], [7.721, 4.623, 10.296], [6.14, 0.535, 10.753], [9.176, 3.068, 11.852], [3.028, 2.708, 6.27], [8.91, 8.862, 9.012], [8.819, 5.434, 9.325], [8.655, 2.882, 7.167], [9.542, 1.823, 9.574], [2.495, 4.82, 14.188], [3.8, 3.961, 12.033], [2.39, 10.185, 11.672], [8.962, 1.644, 11.086], [7.491, 9.409, 8.527], [9.236, 10.458, 5.44], [0.541, 7.594, 7.958], [0.206, 7.979, 13.236], [6.641, 9.567, 5.411], [3.904, 3.24, 8.619], [10.012, 4.357, 8.989], [6.623, 9.787, 9.835], [6.643, 8.289, 7.726], [3.496, 6.517, 9.804], [8.048, 4.207, 11.877], [4.509, 8.139, 12.608], [7.672, 0.173, 7.518], [6.923, 7.078, 11.949], [0.144, 10.117, 7.725], [0.609, 8.67, 5.557], [5.844, 3.1, 6.856], [0.024, 8.908, 8.806], [0.727, 7.261, 6.357], [7.322, 1.73, 5.332], [8.504, 6.897, 11.786], [2.472, 2.425, 10.413], [2.473, 5.289, 10.146], [1.306, 0.767, 5.8], [0.179, 10.134, 6.095], [5.307, 6.85, 12.155], [0.671, 2.4, 7.773], [8.906, 5.477, 12.534], [3.73, 6.478, 6.624], [7.495, 7.1, 5.598], [4.793, 1.119, 9.994], [7.357, 3.101, 6.238], [5.021, 4.48, 18.892], [3.749, 10.142, 15.143], [7.458, 6.466, 22.15], [2.488, 2.816, 18.748], [8.59, 9.292, 15.784], [8.606, 1.217, 22.578], [7.947, 1.469, 14.974], [8.932, 2.968, 20.765], [4.578, 1.474, 18.938], [7.47, 6.459, 17.775], [3.355, 4.713, 22.575], [0.958, 2.964, 20.572], [0.919, 8.216, 22.53], [1.263, 9.889, 18.336], [6.957, 3.295, 14.904], [8.607, 8.215, 22.578], [6.201, 2.846, 18.174], [6.206, 2.969, 20.565], [3.623, 8.541, 16.366], [3.793, 1.822, 15.327], [10.327, 8.182, 16.009], [7.458, 2.966, 22.151], [3.361, 8.22, 22.574], [6.165, 8.218, 22.519], [4.797, 8.219, 21.044], [4.52, 6.823, 16.589], [10.049, 8.217, 21.056], [3.36, 1.217, 22.574], [6.946, 3.789, 12.945], [3.677, 2.966, 20.757], [8.072, 3.173, 18.248], [2.816, 2.471, 16.85], [0.098, 8.243, 18.88], [3.682, 6.467, 20.765], [9.29, 8.118, 12.464], [4.797, 1.218, 21.044], [7.461, -0.535, 22.151], [0.916, 1.218, 22.532], [10.049, 1.218, 21.057], [2.211, 2.965, 22.154], [5.279, -0.448, 18.566], [10.083, 6.325, 16.82], [8.93, 6.47, 20.759], [6.161, 4.717, 22.522], [2.211, 6.466, 22.155], [6.208, 6.465, 20.563], [0.96, 6.469, 20.571], [2.135, 4.726, 18.497], [3.681, -0.531, 20.758], [3.063, 1.545, 13.517], [5.835, 0.228, 12.273], [2.215, -0.534, 22.156], [3.26, 9.782, 17.933], [5.603, 6.288, 18.134], [7.009, 0.607, 18.1], [0.342, -0.321, 16.625], [1.17, 1.31, 18.77], [0.913, 4.721, 22.523], [5.01, 8.094, 18.98], [8.603, 4.719, 22.574], [4.794, 4.716, 21.046], [0.849, 6.255, 18.422], [6.165, 1.219, 22.518], [5.704, 1.757, 16.158], [9.954, 4.939, 18.912], [8.56, 4.886, 17.279], [6.449, 4.275, 16.666], [8.934, -0.534, 20.765], [0.959, -0.534, 20.575], [6.208, -0.534, 20.565], [7.122, 0.066, 16.226], [10.045, 4.72, 21.05], [8.747, 4.208, 15.336], [0.429, 9.27, 14.187], [0.465, 2.328, 14.179], [9.918, 0.64, 14.699], [0.114, 6.826, 14.361], [1.339, 1.632, 12.292], [5.617, 9.352, 16.709], [4.044, 10.101, 13.004], [1.74, 7.884, 16.882], [0.383, 4.473, 13.926]]}, "notes_on_the_results": {"known_limit": "Where our DFT code holds a lanthanide's 4f shell in the core, it uses pslibrary's PAW files with an added f projector. That projector was set by agreement with VASP, so a repeat in VASP isn't wholly independent. "}, "run_times": ["melt and quench of 2 cells with the learned potential PET-MAD, 64 runs (154 atoms): 1,906 to 5,126 s each on 4 vCPUs (AMD EPYC, Intel Xeon).", "r²SCAN relaxation in our DFT code, 128 runs (154 atoms): 114 to 823 s each on 16 vCPUs (AMD EPYC, Intel Xeon).", "HSE06 single point in our DFT code, 4 runs (154 atoms): 477 to 564 s each on 16 vCPUs (AMD EPYC)."]}